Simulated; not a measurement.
{"formula": "Y4Zr3O12", "space_group": "P-1", "property": "phonon spectrum", "method": {"name": "harmonic phonons by finite displacements in r²SCAN", "program": "The DFT code for the forces and phonopy 4.13 for the interpolation, with our own scripts for the force constants and sums", "known_error": "In our tests of r²SCAN on insulators without moments, the highest optical frequency at Γ, without any longitudinal shift, was typically 1.3% from the measured one (91 crystals) and the entropy at 298 K 1.2% (62), with nine in ten within about 6 and 4%, but one soft polar mode was 30% too low."}, "notes": ["The force constants are from frozen waves at 8 distinct wavevectors, on a superlattice that is at least 12 Å across.", "The LO–TO splitting is from Born charges and ε∞ found by perturbation theory with r²SCAN.", "The sums over the modes are given whether or not the crystal survives to each temperature, and leave out anharmonicity and thermal expansion.", "An instability between the calculated wavevectors could be missed, as could a weak one to a uniform strain.", "The Debye temperature is that of a Debye spectrum with the same mean frequency, and can lie far from the usual one, which rests on the sound waves.", "The dispersion's lines are in the reciprocal axes of the conventional cell, and run from Γ up to the wave that doubles the primitive cell. A point with * is interpolated, which is least sure for the lowest branches, and can make a real mode imaginary. At ζ = 0 the longitudinal modes have their shift for that direction.", "Wavevectors q are in the reciprocal axes of the conventional cell.", "The remaining notes are on the crystal's structure and ground state.", "The gap in r²SCAN is typically 20 to 30% too narrow, by our tests."], "values": {"has_imaginary_modes": false, "highest_frequency_cm-1": 740, "optical_frequencies_at_gamma_cm-1": [118, 123, 139, 144, 152, 156, 161, 165, 182, 190, 202, 211, 215, 218, 224, 246, 246, 260, 278, 287, 289, 294, 297, 316, 328, 333, 340, 347, 348, 354, 369, 377, 388, 389, 397, 404, 418, 422, 423, 437, 469, 483, 488, 496, 509, 526, 527, 559, 565, 574, 619, 660, 672, 718], "frequencies_at_zone_boundary_cm-1": {"q = (1/2, 0, 1/2)": [70, 103, 112, 116, 118, 138, 140, 148, 149, 153, 156, 175, 178, 188, 209, 209, 226, 233, 245, 262, 266, 271, 280, 290, 299, 301, 314, 316, 328, 341, 343, 352, 362, 370, 380, 389, 400, 402, 415, 426, 430, 442, 453, 479, 483, 510, 512, 527, 534, 545, 555, 582, 610, 656, 660, 694, 718], "q = (1/2, 1/2, 1/2)": [78, 106, 119, 128, 134, 140, 141, 146, 148, 156, 164, 167, 169, 185, 202, 204, 236, 240, 248, 249, 262, 262, 276, 279, 300, 304, 311, 313, 316, 326, 328, 348, 357, 372, 377, 392, 400, 406, 409, 427, 429, 438, 471, 478, 485, 498, 519, 529, 534, 546, 569, 585, 628, 640, 676, 681, 724], "q = (0, 0, 1/2)": [84, 89, 91, 102, 118, 126, 135, 149, 155, 156, 164, 178, 181, 194, 208, 224, 230, 231, 233, 250, 264, 272, 281, 290, 294, 306, 312, 324, 327, 334, 343, 350, 359, 377, 378, 387, 401, 419, 422, 432, 436, 440, 463, 479, 489, 498, 502, 521, 530, 545, 558, 571, 632, 654, 655, 680, 719], "q = (0, 1/2, 1/2)": [86, 108, 112, 117, 124, 138, 140, 153, 155, 156, 169, 171, 183, 195, 208, 210, 219, 231, 243, 253, 262, 264, 279, 288, 295, 305, 313, 322, 322, 332, 335, 344, 361, 366, 379, 390, 401, 403, 405, 417, 449, 452, 467, 468, 485, 490, 516, 532, 534, 552, 573, 582, 612, 636, 668, 681, 726], "q = (0, 1/2, 0)": [89, 101, 103, 111, 112, 127, 138, 149, 155, 162, 171, 174, 183, 190, 202, 215, 221, 237, 239, 240, 258, 271, 291, 306, 309, 310, 317, 321, 327, 338, 340, 346, 353, 362, 376, 383, 397, 408, 413, 428, 430, 454, 457, 483, 491, 492, 503, 515, 534, 554, 586, 596, 597, 623, 656, 693, 740], "q = (1/2, 0, 0)": [91, 98, 103, 109, 112, 127, 129, 142, 152, 161, 167, 176, 176, 178, 199, 218, 236, 239, 247, 263, 270, 274, 276, 284, 298, 308, 311, 317, 326, 346, 346, 353, 356, 369, 372, 389, 396, 398, 416, 418, 441, 452, 472, 478, 488, 496, 505, 516, 528, 551, 562, 602, 604, 648, 672, 683, 716], "q = (1/2, 1/2, 0)": [92, 110, 116, 121, 126, 129, 132, 141, 147, 162, 169, 180, 183, 192, 192, 214, 218, 233, 247, 252, 258, 266, 271, 278, 303, 307, 317, 323, 333, 336, 343, 347, 354, 360, 374, 381, 387, 411, 418, 428, 434, 453, 464, 476, 479, 498, 512, 513, 536, 562, 590, 601, 602, 619, 666, 693, 730]}, "dispersion_cm-1": {"(ζ, 0, 0)": {"ζ = 0": [0, 0, 0, 118, 123, 140, 144, 152, 156, 161, 165, 182, 190, 202, 214, 215, 223, 231, 246, 247, 260, 283, 289, 293, 297, 299, 316, 328, 340, 344, 347, 352, 362, 369, 384, 389, 393, 404, 418, 422, 423, 437, 469, 483, 483, 496, 500, 526, 526, 559, 562, 573, 619, 653, 672, 679, 718], "ζ = 1/4*": [52, 55, 94, 117, 123, 131, 135, 140, 148, 156, 171, 175, 189, 189, 207, 218, 230, 238, 248, 251, 265, 275, 285, 293, 296, 304, 314, 322, 327, 343, 347, 354, 364, 366, 385, 386, 397, 404, 406, 417, 439, 453, 461, 478, 487, 498, 506, 515, 529, 555, 563, 585, 615, 651, 673, 681, 717], "ζ = 1/2": [91, 98, 103, 109, 112, 127, 129, 142, 152, 161, 167, 176, 176, 178, 199, 218, 236, 239, 247, 263, 270, 274, 276, 284, 298, 308, 311, 317, 326, 346, 346, 353, 356, 369, 372, 389, 396, 398, 416, 418, 441, 452, 472, 478, 488, 496, 505, 516, 528, 551, 562, 602, 604, 648, 672, 683, 716]}, "(0, ζ, 0)": {"ζ = 0": [0, 0, 0, 118, 123, 143, 144, 152, 156, 161, 165, 182, 190, 202, 212, 215, 218, 227, 246, 249, 260, 281, 289, 293, 297, 316, 328, 328, 337, 340, 347, 349, 368, 369, 388, 389, 396, 404, 404, 418, 422, 437, 469, 483, 487, 494, 496, 526, 526, 559, 565, 574, 619, 625, 672, 714, 718], "ζ = 1/4*": [53, 58, 97, 112, 121, 137, 141, 144, 153, 160, 163, 171, 191, 196, 205, 210, 225, 235, 242, 257, 265, 269, 288, 289, 303, 315, 320, 327, 331, 340, 346, 348, 359, 366, 377, 387, 398, 405, 414, 422, 429, 444, 460, 483, 488, 495, 504, 514, 532, 555, 574, 585, 611, 624, 666, 698, 734], "ζ = 1/2": [89, 101, 103, 111, 112, 127, 138, 149, 155, 162, 171, 174, 183, 190, 202, 215, 221, 237, 239, 240, 258, 271, 291, 306, 309, 310, 317, 321, 327, 338, 340, 346, 353, 362, 376, 383, 397, 408, 413, 428, 430, 454, 457, 483, 491, 492, 503, 515, 534, 554, 586, 596, 597, 623, 656, 693, 740]}, "(0, 0, ζ)": {"ζ = 0": [0, 0, 0, 122, 123, 144, 144, 153, 156, 164, 165, 185, 190, 202, 211, 215, 220, 224, 246, 247, 260, 285, 289, 292, 294, 297, 316, 328, 333, 346, 347, 354, 369, 377, 386, 389, 395, 404, 418, 422, 423, 437, 469, 483, 484, 496, 509, 526, 527, 542, 559, 569, 619, 654, 672, 676, 718], "ζ = 1/4*": [49, 51, 78, 107, 130, 137, 142, 147, 152, 156, 167, 180, 187, 198, 208, 211, 227, 232, 244, 250, 264, 278, 284, 292, 296, 304, 307, 324, 333, 339, 347, 351, 366, 374, 381, 393, 395, 410, 419, 428, 432, 440, 463, 478, 489, 499, 505, 526, 529, 541, 558, 571, 624, 655, 664, 679, 719], "ζ = 1/2": [84, 89, 91, 102, 118, 126, 135, 149, 155, 156, 164, 178, 181, 194, 208, 224, 230, 231, 233, 250, 264, 272, 281, 290, 294, 306, 312, 324, 327, 334, 343, 350, 359, 377, 378, 387, 401, 419, 422, 432, 436, 440, 463, 479, 489, 498, 502, 521, 530, 545, 558, 571, 632, 654, 655, 680, 719]}}, "density_of_states": {"bin_width_cm-1": 40, "percent_of_modes": [0, 1, 5, 10, 8, 7, 7, 9, 9, 7, 7, 5, 6, 5, 3, 3, 3, 2, 1]}, "mean_frequency_cm-1": 343, "mean_frequency_by_element_cm-1": {"Y": 195, "Zr": 225, "O": 422}, "debye_temperature_of_the_mean_frequency_K": 658, "widest_gap_cm-1": 0, "zero_point_energy_meV_per_atom": 63.8, "vibrational_free_energy_meV_per_atom": {"50 K": 64, "100 K": 62, "200 K": 54, "298 K": 38, "600 K": -47, "1000 K": -216}, "vibrational_entropy_J_per_K_mol_atoms": {"50 K": 0.8, "100 K": 4.0, "200 K": 11.9, "298 K": 18.9, "600 K": 34.1, "1000 K": 46.4}, "isochoric_heat_capacity_J_per_K_mol_atoms": {"50 K": 2.3, "100 K": 7.5, "200 K": 15.5, "298 K": 19.5, "600 K": 23.3, "1000 K": 24.3}, "isochoric_specific_heat_at_298_K_J_per_g_K": 0.452, "mean_on_site_force_constant_N_per_m": {"Y": 242, "Zr": 347, "O": 188}, "rms_displacement_along_one_axis_at_298_K_Å": {"Y": 0.063, "Zr": 0.06, "O": 0.077}, "rms_displacement_along_one_axis_at_0_K_Å": {"Y": 0.034, "Zr": 0.033, "O": 0.055}, "rms_displacement_by_axis_at_298_K_Å": {"Y": {"a": 0.065, "b": 0.06, "c": 0.063}, "Zr": {"a": 0.057, "b": 0.058, "c": 0.066}, "O": {"a": 0.074, "b": 0.075, "c": 0.082}}}, "structure": {"cell": {"a": 6.318, "b": 6.37, "c": 6.552, "alpha": 99.88, "beta": 98.48, "gamma": 99.61}, "sites": [["Y", "2i", 0.3027, 0.1345, 0.6097], ["Y", "2i", 0.3871, 0.6996, 0.8659], ["Zr", "1a", 0, 0, 0], ["Zr", "2i", 0.1518, 0.6025, 0.3301], ["O", "2i", 0.0224, 0.6788, 0.8823], ["O", "2i", 0.0787, 0.9126, 0.3046], ["O", "2i", 0.1716, 0.4303, 0.5746], ["O", "2i", 0.3138, 0.0662, 0.9406], ["O", "2i", 0.4114, 0.8115, 0.5657], ["O", "2i", 0.4137, 0.5837, 0.1795]], "relaxed_in": "r²SCAN", "starting_structure": "a calculated one from the Materials Project"}, "ground_state": {"method": "r²SCAN", "program": "dft", "energy_above_hull_meV_per_atom": 0, "magnetic_order": "none"}, "notes_on_the_results": {"notes": ["The optical frequencies at Γ are without the shift of the longitudinal modes, which takes none above the highest.", "The zone's boundary is listed only where a wave doubles the cell. The softest mode there has 40% of its kinetic energy on Zr, 30% on O and 30% on Y. O moves furthest.", "The spectrum has no gap wider than 6 cm⁻¹."]}, "run_times": {"this_property": ["r²SCAN single point, 61 runs (19 atoms, 4×4×4 k-mesh): 24 to 36 s each on 4 vCPUs (AMD EPYC), summing to 30 min.", "r²SCAN single point, 210 runs (38 atoms, 32 k-points): 14 to 36 s each on 16 vCPUs (AMD EPYC), summing to 70 min.", "r²SCAN DFPT permittivity and Born charges with their ground state (19 atoms, 48 k-points, further k-points of its own for the field's response): 25 s on 4 vCPUs (AMD EPYC 9R45).", "phonopy, phonon spectrum and thermal properties from given force constants (19 atoms): 11 s on 4 vCPUs (AMD EPYC).", "phonopy, phonon density of states from given force constants (19 atoms): 4 s on 4 vCPUs (AMD EPYC).", "phonopy, phonon dispersion from given force constants (19 atoms): 2 s on 4 vCPUs (AMD EPYC).", "Together these used 21 vCPU-hours."]}}